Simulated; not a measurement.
{"formula": "CaYSb", "space_group": "I4/mmm", "property": "magnetic ground state among collinear orders", "method": {"name": "r²SCAN+rVV10", "program": "dft", "known_error": "On metals with no moment on V to Ni or in an f shell in our tests, it told rightly whether a magnet has a net moment or is an antiferromagnet in 4 of 7, gave moments to 7 of 18 that have no magnetic order, and made weak magnets' moments several times too large. Its competing phases and elements may have used any of our builds. Put on one zero, their energies agreed within 0.13 meV per atom in nine of ten, but about one magnetic run in fifty ended in another state."}, "notes": ["The moments are spins alone, and a site's is that within a sphere whose radius is about 0.4 of its atom's shortest bond.", "The values with spin–orbit coupling rest on a further run, with no atom moved and the spins started along c. All the others leave it out."], "caution": "Some of these results are doubtful; see the notes after them.", "values": {"magnetic_order": "ferromagnetic", "kind_of_order_is_decided_in_this_method": false, "net_moment_μB_per_formula_unit": 0.62, "magnetisation_T": 0.084, "site_moments_μB": {"Ca": 0.07, "Y": 0.18}, "spin_polarisation_at_fermi_level_percent": -26, "with_spin_orbit": {"sizes_of_spin_moments_μB": {"Y": 0.16}, "net_spin_moment_μB_per_formula_unit": 0.54}, "without_it_on_the_same_k_points": {"sizes_of_spin_moments_μB": {"Y": 0.16}, "net_spin_moment_μB_per_formula_unit": 0.54}, "list_of_orders": [{"order": "parallel spins", "energy_meV_per_magnetic_atom": 0}, {"order": "no moments", "energy_meV_per_magnetic_atom": 16.7}]}, "structure": {"cell": {"a": 4.513, "c": 16.877}, "sites": [["Ca", "4c", 0, 0.5, 0], ["Y", "4e", 0, 0, 0.1804], ["Sb", "4e", 0, 0, 0.3624]], "relaxed_in": "r²SCAN+rVV10", "starting_structure": "a calculated one from the Alexandria database"}, "ground_state": {"method": "r²SCAN+rVV10", "program": "dft", "energy_above_hull_meV_per_atom": 78}, "notes_on_the_results": {"notes": ["A rougher run with slight opposed spins ended close enough in energy to parallel spins that those may not be the lowest, so the kind of order isn't decided.", "By their coarse meshes of k-points, the list's energies can be several meV off.", "The polarisation is averaged over about 0.1 eV, and is negative since it favours the minority spin.", "DFT often gives a metal weak moments that the real one lacks, so this one's may not be real.", "This is the lowest state found from ten collinear starts. The list's distances and energies, per Y, are from rougher runs with fewer k-points, on the structure relaxed from parallel spins. With the full k-points, and relaxed only where that promised a gain, the best other state lies 19.7 meV per Y higher. Most of the moment lies outside the spheres of the atoms that count as magnetic, so these energies aren't couplings between those atoms' spins. One rougher run, whose opposed spins are slight within the atomic spheres, ended 8.4 meV per Y above parallel spins, and isn't counted among the other states. So parallel spins may lead by less or not at all."]}}